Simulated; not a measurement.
{"formula": "BiAlO3", "space_group": "R3c", "property": "band gap under pressure", "method": {"name": "r²SCAN, from cells of slightly less and more volume with the shape and atoms relaxed, at 0 K", "program": "dft", "known_error": "In our tests of r²SCAN on nine mostly stiff crystals without moments, the gap's dE/d ln V was on average 1.0 eV from the measured one and its dE/dP 7 meV per GPa, though a soft crystal's error per GPa can be many times that."}, "notes": ["The slopes leave out spin–orbit coupling, which can change them.", "The remaining notes are on the crystal's structure and ground state.", "The measured crystal that matches it was made under high pressure, and may be only metastable at normal pressure.", "A real form can lie above another if it is made at high pressure or temperature. DFT can also misrank two forms, as r²SCAN puts rutile above anatase, and hcp Co above bcc.", "With spin–orbit coupling a gap in r²SCAN is usually too narrow, so it needn't be nearer the real one than the gap without."], "caution": "The crystal's structure or ground state is in some doubt; see the notes after the results.", "structure": {"cell": {"a": 5.373, "c": 13.357}, "sites": [["Bi", "6a", 0, 0, 0], ["Al", "6a", 0, 0, 0.2241], ["O", "18b", 0.1353, 0.3445, 0.295]], "relaxed_in": "r²SCAN", "starting_structure": "a measured one from the Crystallography Open Database"}, "values": {"gap_slope_with_pressure_meV_per_GPa": -12.3, "gap_slope_with_log_volume_eV": 1.6, "least_direct_gap_slope_with_log_volume_eV": 1.98, "hydrostatic_bulk_modulus_GPa": 130}, "ground_state": {"method": "r²SCAN", "program": "dft", "energy_above_hull_meV_per_atom": 53, "band_gap_eV": 3.45, "band_gap_with_spin_orbit_eV": 3.02, "magnetic_order": "none"}, "notes_on_the_results": {"notes": ["With 2% less and more volume (steps of 0.02 in ln V), and the shape and atoms relaxed, the pressure changes by +2.78 and −2.43 GPa, which is a bulk modulus of 130 GPa. Each 1% of volume changes a by 0.27% and c by 0.46%.", "The r²SCAN gap changes by −29 meV when squeezed and by +35 meV when stretched, so dE/d ln V is 1.60 eV and dE/dP is −12.3 meV per GPa.", "The least direct gap changes by −39 meV when squeezed and by +40 meV when stretched, so its dE/d ln V is 1.98 eV and its dE/dP is −15.2 meV per GPa.", "The remaining notes are on the crystal's structure and ground state.", "Another structure of this formula, one built by analogy with a form of BiGaO₃, in space group Pcca, lies 7 meV per atom below the crystal.", "Without spin–orbit coupling, a wide gap in r²SCAN of an oxide of Bi is typically within about 10% of the measured edge of absorption."]}, "run_times": {"this_property": ["r²SCAN relaxation in a fixed cell, 5 runs (10 atoms, 7×7×7 k-mesh): from 10 s (2 steps) to 35 s (6 steps) on 16 vCPUs, summing to 1.7 min.", "r²SCAN single point with band energies, 3 runs (10 atoms, 108 k-points): from 5 s to 6 s (both of those: bands at 42 k-points) on 4 vCPUs (AMD EPYC), summing to 17 s.", "Together these used 28 vCPU-minutes."]}}